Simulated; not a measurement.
{"formula": "CuInS2", "space_group": "P-4m2", "property": "lattice thermal conductivity", "of": {"temperature_K": 300}, "method": {"name": "the phonons' Boltzmann equation with three-phonon, four-phonon and isotope scattering, and wave-like tunnelling between branches, on forces from r²SCAN", "program": "The DFT code, phono3py 4.13 and FourPhonon 1.3, with our own scripts for the force constants", "known_error": "In our test of r²SCAN near 300 K on 44 crystals that are bonded in three dimensions, it lay typically 13% above single crystals' measured values and 50% above polycrystals', and one in ten was off by a factor of 2."}, "notes": ["The crystal is taken as perfectly ordered, and any mixing of its elements on one kind of site, as in a solid solution, would usually lower the conductivity, and greatly if their masses differ widely.", "The conductivity is a mean over directions, for the perfect lattice as it is at 0 K, whether or not that survives to this temperature.", "The force constants were fitted to the forces in 128 randomly displaced supercells, with Born charges found by perturbation theory with r²SCAN.", "The strongest bonds set the cubic forces' share, which says little of a loosely held atom.", "The carriers' medians are weighted by the heat that each mode carries, and that of the free path needn't be the product of the other two. These medians follow whichever modes still carry the heat, so more scattering can raise them.", "Branches are counted from the lowest at each wavevector.", "The phonons' mesh has 3,757 wavevectors, and a listed mode's share of the heat is that of all its equivalent wavevectors together. The modes nearest Γ also stand for the longer waves that the mesh misses, so their shares, and those of the lowest frequencies, depend on the mesh. The four-phonon rates are sampled at random, so the lifetime and share of a mode that is scattered mostly that way can be far off.", "Tunnelling between branches is in the conductivity, and is left out of the shares of the heat and of the medians. Tunnelling isn't calculated again for any figure in grains, with one isotope or without four-phonon scattering.", "The grains' walls are taken to scatter every phonon.", "Wavevectors q are in the reciprocal axes of the conventional cell.", "The remaining notes are on the crystal's structure and ground state.", "r²SCAN puts Cu's and Ag's filled d levels too high, so such a compound's gap is typically 0.6 to 1.1 eV too narrow, and can close."], "values": {"conductivity_W_per_m_K": 9.2, "conductivity_by_axis_W_per_m_K": {"a": 9.7, "b": 9.7, "c": 8.4}, "isotopically_pure_conductivity_W_per_m_K": 9.3, "conductivity_in_100_nm_grains_W_per_m_K": 4.1, "lattice_thermal_diffusivity_mm2_per_s": 5.2, "isochoric_heat_capacity_MJ_per_m3_K": 1.79, "heat_carriers": {"median_free_path_nm": 180, "median_speed_km_per_s": 2.4, "median_lifetime_ps": 70, "percent_of_heat_capacity_that_carries_half_the_heat": 0.63}, "frequency_below_which_heat_is_carried_cm-1": {"50%": 35, "90%": 88}, "percent_of_heat_by_frequency_cm-1": {"0 to 20": 15, "20 to 40": 42, "40 to 60": 21, "60 to 80": 8, "80 to 100": 8, "100 to 120": 4, "over 120": 3}, "percent_of_heat_by_branch": {"1": 33, "2": 31, "3": 22, "4": 3, "5": 10, "6": 0, "7 to 12": 2}, "modes_that_carry_the_most_heat": [{"branch": 3, "at": "q = (1/17, 0, 0)", "equivalent_wavevectors": 4, "frequency_cm-1": 25, "speed_km_per_s": 5.0, "lifetime_ps": 170, "percent_of_heat": 4.5}, {"branch": 3, "at": "q = (1/17, 0, 1/13)", "equivalent_wavevectors": 8, "frequency_cm-1": 35, "speed_km_per_s": 5.0, "lifetime_ps": 80, "percent_of_heat": 3.6}, {"branch": 3, "at": "q = (0, 0, 1/13)", "equivalent_wavevectors": 2, "frequency_cm-1": 21, "speed_km_per_s": 4.4, "lifetime_ps": 280, "percent_of_heat": 2.7}, {"branch": 2, "at": "q = (1/17, 0, 1/13)", "equivalent_wavevectors": 8, "frequency_cm-1": 15, "speed_km_per_s": 2.3, "lifetime_ps": 270, "percent_of_heat": 2.5}, {"branch": 2, "at": "q = (2/17, 1/17, 1/13)", "equivalent_wavevectors": 16, "frequency_cm-1": 30, "speed_km_per_s": 2.9, "lifetime_ps": 100, "percent_of_heat": 2.4}, {"branch": 1, "at": "q = (1/17, 0, 1/13)", "equivalent_wavevectors": 8, "frequency_cm-1": 14, "speed_km_per_s": 2.0, "lifetime_ps": 290, "percent_of_heat": 2.2}, {"branch": 2, "at": "q = (1/17, 0, 0)", "equivalent_wavevectors": 4, "frequency_cm-1": 15, "speed_km_per_s": 2.9, "lifetime_ps": 240, "percent_of_heat": 2.1}, {"branch": 3, "at": "q = (1/17, 1/17, 0)", "equivalent_wavevectors": 4, "frequency_cm-1": 32, "speed_km_per_s": 4.4, "lifetime_ps": 120, "percent_of_heat": 2.1}], "heat_capacity_weighted_anharmonic_linewidth_percent_of_frequency": 1.8, "cubic_forces_at_classical_thermal_displacements_percent_of_harmonic": 22, "four_phonon_percent_of_heat_carrying_phonons_scattering": 23, "tunnelling_percent_of_conductivity": 1}, "measured": ["Measured on CuInS2 (chalcopyrite, I-42d): thermal conductivity 0.037 W/(cm K), or 3.7 W/(m K).", "Measured on CuInS2 (chalcopyrite, I-42d): thermal conductivity 0.037 W/(cm K)."], "structure": {"cell": {"a": 3.932, "c": 5.489}, "sites": [["Cu", "1a", 0, 0, 0], ["In", "1c", 0.5, 0.5, 0.5], ["S", "2g", 0, 0.5, 0.222]], "relaxed_in": "r²SCAN", "starting_structure": "a calculated one from the Open Quantum Materials Database"}, "ground_state": {"method": "r²SCAN", "program": "dft", "energy_above_hull_meV_per_atom": 0, "magnetic_order": "none"}, "notes_on_the_results": {"notes": ["The conductivity would be 33% higher without four-phonon scattering, and unchanged in the relaxation-time approximation.", "Our own correction for the longest sound waves, which phono3py's mesh samples poorly, gives 12% of the conductivity.", "A separate calculation of its harmonic spectrum, by frozen waves, found no imaginary mode at its own wavevectors."]}, "run_times": {"this_property": ["Drawing of randomly displaced supercells: 1 s on 4 vCPUs (Intel Xeon).", "r²SCAN single point, 120 runs: from 9 s (16 atoms, 18 k-points) to 80 s (32 atoms, 12 k-points) on 4 vCPUs, summing to 67 min.", "r²SCAN single point, 12 runs: from 11 s (28 atoms, 18 k-points) to 40 s (32 atoms, 3×3×3 k-mesh) on 16 vCPUs, summing to 4.7 min.", "r²SCAN DFPT permittivity and Born charges with their ground state (4 atoms, 490 k-points, 3,072-point k-mesh for the field's response in a reduced basis): 2.5 min on 4 vCPUs (AMD EPYC).", "phono3py and FourPhonon, phonon Boltzmann transport with three-phonon scattering and randomly sampled four-phonon processes, after a fit of force constants to given forces (4 atoms, 3,757 three-phonon q-points): 2.4 min on 16 vCPUs (AMD EPYC).", "Together these used 6.5 vCPU-hours."]}}